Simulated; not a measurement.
{"formula": "Sr2DySbO6", "space_group": "P2_1/c", "property": "elastic stiffness", "method": {"name": "r²SCAN, from the stresses under strains of about 1% with the atoms relaxed, at 0 K", "program": "our DFT code", "known_error": "In our tests of r²SCAN on semiconductors and insulators without moments, the bulk modulus was typically 6% from the measured one (167 crystals), and the shear modulus 4%, mostly too high (57)."}, "notes": ["The constants are the independent ones, in Voigt's notation, with x along a and y in the plane of a and b.", "The first three moduli are a polycrystal's, as Hill's means of Reuss's and Voigt's bounds, and they give the sound speeds and the Debye temperature. The hydrostatic bulk modulus is a single crystal's, in the limit of zero pressure. The minimum conductivity is Cahill's estimate of what vibrations alone would carry in the same solid fully disordered, at high temperature, and isn't the crystal's.", "An elastically stable crystal can still have unstable vibrations.", "With 4f held in the core, any softening from those electrons' order or their response to a strain is left out. In our tests on 19 such crystals of trivalent lanthanides, eight of them elements, the bulk modulus was typically 4% from the measured one.", "The values leave out spin–orbit coupling.", "The remaining notes are on the crystal's structure and ground state.", "Dy is calculated as trivalent, with its 4f electrons held in the core, so their moment and levels are left out. Its PAW file is pslibrary's, regenerated with an added f projector that was set by agreement with VASP.", "The gap in r²SCAN is usually too narrow, but the 4f levels that are left out, above all Pr's and Tb's, can really lie inside a wide gap, and make the real one narrower still.", "The ground state's values with spin–orbit coupling are our DFT code's without it, plus the changes that VASP finds in r²SCAN, since our DFT code can't add it with our PAW files that hold 4f electrons in the core."], "caution": "The crystal's structure or ground state is in some doubt; see the notes after the results.", "structure": {"cell": {"a": 5.815, "b": 5.865, "c": 10.07, "beta": 125.04}, "sites": [["Sr", "4e", 0.2583, 0.0329, 0.7505], ["Dy", "2a", 0, 0, 0], ["Sb", "2d", 0.5, 0, 0.5], ["O", "4e", 0.1894, 0.02, 0.2651], ["O", "4e", 0.2683, 0.7007, 0.039], ["O", "4e", 0.3437, 0.2279, 0.0413]], "relaxed_in": "r²SCAN", "starting_structure": "a calculated one from the Materials Project"}, "values": {"bulk_modulus_GPa": 147, "shear_modulus_GPa": 79.0, "young_modulus_GPa": 201, "poisson_ratio": 0.27, "elastically_stable": true, "elastic_constants_GPa": {"C11": 241, "C12": 116, "C13": 89.5, "C22": 242, "C23": 79.5, "C33": 273, "C44": 79.4, "C55": 71.6, "C66": 92.2, "C15": -0.9, "C25": 5.5, "C35": -6.6, "C46": 5.8}, "density_g_per_cm3": 6.56, "hydrostatic_bulk_modulus_GPa": 147, "bulk_modulus_bounds_GPa": [147, 147], "shear_modulus_bounds_GPa": [77.9, 80.1], "universal_anisotropy_index": 0.14, "bulk_over_shear_modulus": 1.86, "young_moduli_along_x_y_z_GPa": [175, 181, 232], "linear_compressibilities_along_x_y_z_per_TPa": [2.18, 2.34, 2.27], "longitudinal_sound_speed_km_per_s": 6.21, "transverse_sound_speed_km_per_s": 3.47, "mean_sound_speed_km_per_s": 3.86, "debye_temperature_K": 477, "minimum_lattice_thermal_conductivity_W_per_m_K": 1.3}, "measured": ["Measured on Sr2DySbO6 (tetragonal): density 6.64 g/cm³."], "ground_state": {"method": "r²SCAN", "program": "our DFT code", "energy_above_hull_meV_per_atom": 0, "magnetic_order_without_4f_moments": "none"}, "notes_on_the_results": {"notes": ["The remaining notes are on the crystal's structure and ground state.", "Learned potentials relaxed some other structures of this formula and put them higher, and DFT didn't calculate them, so one may still be lower."]}, "run_times": {"this_property": ["Our DFT code, r²SCAN relaxation in a fixed cell for the elastic constants, 8 runs (20 atoms, 72 k-points): from 10 s (4 steps) to 38 s (5 steps) on 16 vCPUs, summing to 2.5 min.", "Our DFT code, r²SCAN relaxation in a fixed cell for the elastic constants (20 atoms, 72 k-points, 1 step): 22 s on 4 vCPUs (Intel Xeon 6975P-C).", "Together these used 41 vCPU-minutes."]}}